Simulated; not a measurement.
{"formula": "ZrNiAg", "space_group": "P4/nmm", "property": "plasma frequency and Fermi velocity", "method": {"name": "r²SCAN", "program": "The DFT code and BoltzTraP2 26.3.1", "known_error": "In our tests on 28 metals, its plasma frequencies missed the measured ones by 13% in the median and were mostly too high, most of all in the magnets Fe and FeSn, at 1.7 and 2.6 times the measured."}, "notes": ["BoltzTraP2 interpolated the bands from 192 irreducible k-points. The sums over the Fermi surface are at 300 K, without spin–orbit coupling. The plasma frequency is Drude's, unscreened. All electrons are taken to have one mean free path λ, which isn't calculated. Correlations that make electrons heavier are left out."], "values": {"plasma_frequency_eV": 4.01, "rms_fermi_velocity_1e5_m_per_s": 5.42, "resistivity_times_mean_free_path_1e-16_ohm_m2": 16.8, "lowest_plasma_frequency_eV": 3.4, "highest_plasma_frequency_eV": 4.29, "resistivity_times_mean_free_path_along_best_axis_1e-16_ohm_m2": 14.6, "resistivity_times_mean_free_path_along_worst_axis_1e-16_ohm_m2": 24.2}, "structure": {"origin_choice": 2, "cell": {"a": 3.415, "c": 8.535}, "sites": [["Zr", "2c", 0.25, 0.25, 0.2169], ["Ni", "2c", 0.25, 0.25, 0.9167], ["Ag", "2c", 0.25, 0.25, 0.5857]], "relaxed_in": "r²SCAN", "starting_structure": "a calculated one from the Alexandria database"}, "ground_state": {"method": "r²SCAN", "program": "dft", "energy_above_hull_meV_per_atom": 63, "magnetic_order": "none"}, "notes_on_the_results": {"notes": ["The plasma frequency is 4.29 eV in the ab plane and 3.40 along c, with a root mean square of 4.01. On their own k-mesh, these sums have 0.35 states per eV and atom at the Fermi level.", "The resistivity times λ is 14.6 × 10⁻¹⁶ Ω m² in the ab plane and 24.2 along c, with a harmonic mean of 16.8."]}, "run_times": {"this_property": ["r²SCAN single point with band energies, 3 runs (6 atoms, 432 k-points): from 12 s (bands at 84 k-points) to 26 s (bands at 320 k-points) on 4 vCPUs (AMD EPYC), summing to 51 s.", "BoltzTraP2, band interpolation and Boltzmann transport, 2 runs (6 atoms, 3 bands): 4 s (84 irreducible k-points) and 4 s (192 irreducible k-points) on 4 vCPUs (AMD EPYC).", "Together these used 3.9 vCPU-minutes."]}}